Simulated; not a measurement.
{"formula": "InGa2Sn", "space_group": "Pmmn", "property": "Mössbauer parameters", "of": {"nucleus": "119Sn"}, "method": {"name": "r²SCAN", "program": "dft", "known_error": "In our tests its isomer shifts missed 27 measured ones by 0.12 mm/s on average, and its splittings were typically a quarter off, and too large for tin(II)."}, "notes": ["The parameters are for atoms at rest. Velocities are for the γ ray of 23.87 keV. The splitting has the sign of eQVzz, for the excited level's tabulated quadrupole moment Q of −132 mb (Stone, IAEA, INDC(NDS)-0833, 2021).", "The isomer shift is against CaSnO₃ or SnO₂, from the density at the nucleus by a straight line that is fitted to the measured shifts of 27 sites. How well it ranks similar crystals hasn't been tested.", "Spin–orbit coupling is left out, which can move the gradients at and beside In and Sn. In our tests it moved some heavy elements' by next to nothing, and Bi's in Bi₂Se₃ by over half.", "The remaining notes are on the crystal's structure and ground state.", "r²SCAN puts grey tin, the reference for Sn, about 0.1 eV per atom too far below white tin, the metal (against the real difference in Mehl et al., arXiv:2010.07168). So a metal's formation energy can be about 0.1 eV too high for each Sn atom, as our fit to measured intermetallics also finds, with a wide scatter. That changes its energy above the hull only where elemental Sn is a competing phase."], "caution": "The crystal's structure or ground state is in some doubt; see the notes after the results.", "structure": {"origin_choice": 2, "cell": {"a": 3.707, "b": 5.571, "c": 8.883}, "sites": [["In", "2a", 0.25, 0.25, -0.059], ["Ga", "2a", 0.25, 0.25, 0.4093], ["Ga", "2b", 0.25, 0.75, 0.8068], ["Sn", "2b", 0.25, 0.75, 0.3417]], "relaxed_in": "r²SCAN", "starting_structure": "a calculated one from the Alexandria database"}, "values": {"sites": {"Sn": {"isomer_shift_mm_per_s": 2.51, "quadrupole_splitting_mm_per_s": -0.78, "Vzz_1e21_V_per_m2": 9.16, "asymmetry": 0.4, "Vzz_axis": "along a"}}}, "ground_state": {"method": "r²SCAN", "program": "dft", "energy_above_hull_meV_per_atom": 116, "magnetic_order": "none"}, "notes_on_the_results": {"notes": ["By Löwdin's projections, Sn's valence shell holds 1.42 s and 2.31 p electrons, of which the p orbital along the axis of Vzz holds 0.72 electrons, and the two across it 0.80 each on average. These counts move charge from anions to cations, so they compare only between sites with like neighbours, and to about 0.03 electron. In our tests an imbalance of under 0.2 electron followed the gradient poorly. In a few test crystals an s electron was worth about +3.6 mm/s of shift, and a p electron −0.4.", "The remaining notes are on the crystal's structure and ground state.", "The crystal's relaxation moved far from the starting structure."]}, "run_times": {"this_property": ["r²SCAN single point with electric field gradients, 2 runs (8 atoms): 8 s (960 k-points) and 49 s (2,156 k-points) on 16 vCPUs.", "r²SCAN single point (8 atoms, 504 k-points): 42 s on 4 vCPUs (Intel Xeon).", "Together these used 18 vCPU-minutes."]}}